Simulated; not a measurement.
{"material": "amorphous SiO₂/largely crystalline HfO₂ with an oxide layer of Sr, at 3.6×10¹⁴ cations/cm²", "family": "thinner and thicker dipole layers between amorphous silica and largely crystalline hafnia", "design": {"dopant": "Sr", "codopant": null, "share": 50, "cations": 4}, "added_cations_1e14_per_cm2": {"Sr": 3.63}, "method": "Learned potentials made this structure. NEP89 quenched the two films, and PET-MAD relaxed them, and then, with every mass set to 25 u, melted the middle of the stack at 5000 K, held it at 3200 K for 4.5 ps, cooled it to 1400 K in 9 ps and then to 100 K, and relaxed it. r²SCAN at 500 eV (PAW, Γ point, dipole correction) then relaxed it for up to 12 steps, towards 0.12 eV/Å. Atoms tagged 0 stayed where the potentials put them, and those tagged 2 moved as one body. The undoped stacks' and crystalline oxides' values were calculated beforehand in the DFT code, with the same PAW files. A threshold shift is the vacuum step of a blank, which is the same stack with a layer of HfO₂, less this stack's. The blank's layer has as many cations as this one. What HSE06 adds to the blank is taken from a blank with eight. No cell was tested for whether bonds still join the silica to the hafnia.", "check_against_measurements": "At this dose the method failed its check. With La, Al and Y, mean shifts from the blank were 0.165 V off, where predicting no shift gives 0.166, though the three came out in the measured order. From the stack with no layer, which wasn't the check's zero, they were 0.05 V off. The measured values were interpolated or scaled from other doses, and the other elements and quantities are unchecked at this one. Measured with Sr alone, in other stacks: the most negative of five caps of unknown dose (Kirsch et al., Applied Physics Letters, 2008), whose shifts were 0.25 to 0.6 V in size (Sivasubramani et al., VLSI Symposium 2007).", "limits": "There is no silicon channel, gate metal or fixed charge, and the layer was put at the interface by hand. The potentials have no explicit long-range electrostatics. PET-MAD's energies favour large dipoles more than r²SCAN's do, so it probably exaggerates differences between layers. The slab's free faces can set its gap. The melt's height is fixed by an assumed volume for each oxide, which the added thickness mostly repeats.", "note": "This is one small glass. Its step scatters from glass to glass by 0.6 to 1.2 V, depending on the layer, so only the mean of many is a prediction. A state's shares are as the DFT code divides it among the atoms, and another division would give other shares.", "zero_of_the_shifts": "The blank only adds HfO₂ to HfO₂, which should shift nothing, yet its vacuum step lies 0.21 ± 0.05 V from that of the stack with no layer, for an unknown cause. So the zero of these shifts is unsure by about that much, and those from the blank were mostly more negative than the measured ones.", "threshold_shift_of_all_cells_V": {"mean": -0.639, "standard_error": 0.076, "cells": 128, "mean_from_the_stack_with_no_layer": -0.425}, "r2SCAN": {"vacuum_step_hafnia_less_silica_eV": 0.347, "slab_gap_eV": 3.566, "highest_filled_state_shares": {"Si": 0.0, "O": 0.92, "Hf": 0.05, "Sr": 0.03}, "lowest_empty_state_shares": {"Si": 0.28, "O": 0.69, "Hf": 0.01, "Sr": 0.02}, "threshold_shift_V": -1.528, "largest_force_left_eV_per_angstrom": 0.111, "dopants": {"Sr": {"effective_coordination_number": 5.14, "oxygen_bond_angstrom": 2.508, "share_of_its_oxygens_on_Si": 0.55, "share_of_its_oxygens_on_Hf": 0.6}}, "Si_O_Si_bridges": 45, "oxygens_on_one_Si": 6, "O_O_bonds": 0}, "structure_from_the_learned_potentials": {"cell_angstrom": [10.5, 10.5, 28.0], "elements": "Si Si O O O Si O Si Si O O Si O O Si O O O O O O Si O O Si Si Si Si O O O Si O O O O Si O Si O O O O O Si O O O Si O O Si O Si O O Si O O O Si O Si O O O O O Si O Si O O O O Hf O Hf O Hf O O Hf O Hf Hf O O Hf O O O Hf O Hf O Hf O O O Hf O Hf O Hf Hf O Hf O O O O O O O O O O O O Hf O O O O Hf Hf O O Hf O O O Hf Hf Hf O Hf O O Hf O O O O Sr Sr Sr O O O Sr", "tags": "01101100010001111011011010111101100111011111110010010011101000001100010021211111222212222112121221111122111221211121212122121212122221222111221111111111", "positions_angstrom": [[5.265, 9.789, 6.346], [7.529, 5.787, 9.414], [3.719, 4.642, 17.064], [4.364, 3.748, 6.751], [8.618, 5.327, 10.513], [1.627, 6.07, 12.449], [2.082, 4.79, 7.402], [4.171, 7.804, 8.36], [0.012, 1.104, 7.073], [3.424, 9.87, 12.109], [4.382, 6.175, 8.079], [0.307, 8.926, 6.082], [2.952, 1.602, 7.556], [1.118, 0.641, 11.891], [8.746, 9.269, 11.046], [7.712, 3.367, 13.141], [7.088, 6.771, 13.102], [5.263, 8.869, 7.724], [9.904, 3.302, 11.48], [9.683, 9.356, 12.43], [6.665, 4.502, 8.872], [3.628, 8.33, 11.478], [1.771, 2.922, 9.319], [0.81, 10.486, 6.185], [10.047, 0.445, 12.06], [8.231, 9.89, 6.319], [0.692, 7.646, 15.089], [6.516, 7.44, 11.804], [2.788, 4.876, 12.6], [0.953, 6.512, 13.872], [0.596, 0.721, 8.571], [6.345, 2.597, 12.693], [9.967, 3.935, 14.18], [3.448, 6.298, 5.71], [4.139, 8.991, 5.42], [9.084, 0.349, 10.714], [2.68, 0.718, 11.543], [6.472, 2.664, 11.027], [2.056, 1.378, 8.889], [2.386, 7.419, 11.933], [9.278, 8.259, 9.921], [1.999, 8.621, 15.14], [6.543, 6.746, 10.312], [5.07, 3.637, 12.992], [10.062, 4.615, 10.516], [3.191, 2.158, 12.084], [1.498, 8.148, 5.291], [10.365, 4.466, 8.878], [9.327, 3.077, 13.043], [6.758, 9.815, 5.66], [2.825, 8.132, 7.501], [5.749, 3.45, 9.807], [8.307, 6.558, 8.171], [2.994, 7.885, 5.894], [3.887, 8.216, 9.895], [2.9, 0.563, 9.963], [3.797, 3.711, 12.002], [8.932, 0.849, 6.71], [7.248, 8.922, 11.548], [9.318, 9.075, 5.392], [3.603, 5.219, 6.971], [0.397, 2.699, 6.963], [4.455, 2.186, 7.358], [5.073, 0.924, 6.521], [4.375, 4.087, 10.512], [0.628, 5.595, 11.274], [5.297, 2.321, 8.757], [10.45, 8.149, 7.5], [1.056, 3.74, 8.071], [4.944, 7.748, 12.204], [9.045, 8.014, 8.33], [8.076, 9.159, 7.752], [2.205, 5.682, 22.65], [3.93, 2.124, 16.808], [9.201, 5.682, 22.646], [9.18, 8.585, 17.284], [9.644, 8.206, 15.134], [3.98, 5.979, 18.542], [0.46, 9.668, 17.175], [7.419, 0.764, 18.529], [9.194, 2.872, 22.706], [2.2, 0.431, 22.656], [0.452, 1.723, 22.284], [0.456, 0.47, 20.7], [9.281, 3.236, 17.49], [9.207, 9.56, 21.186], [9.206, 0.433, 22.657], [0.451, 3.196, 20.897], [3.953, 6.971, 22.282], [5.887, 4.546, 15.487], [7.582, 9.902, 16.942], [5.702, 8.121, 22.709], [7.488, 5.992, 18.545], [5.698, 0.431, 22.642], [2.285, 8.572, 17.325], [7.46, 0.464, 20.7], [2.204, 4.309, 21.178], [9.202, 1.804, 18.896], [2.174, 4.534, 19.077], [2.254, 1.832, 18.853], [5.705, 3.458, 17.073], [5.744, 9.826, 18.942], [9.198, 4.307, 21.18], [7.439, 5.718, 20.7], [0.516, 5.89, 18.546], [4.007, 0.766, 18.559], [0.484, 4.482, 17.116], [5.696, 4.311, 21.182], [2.205, 2.873, 22.706], [9.322, 7.079, 18.64], [2.203, 8.124, 22.708], [9.466, 1.415, 13.196], [2.223, 9.811, 19.028], [7.494, 2.206, 16.983], [7.457, 8.442, 20.897], [5.686, 1.853, 18.724], [5.698, 5.679, 22.66], [9.166, 9.793, 19.014], [3.941, 0.462, 20.694], [0.742, 7.081, 16.669], [5.704, 9.553, 21.179], [5.695, 2.872, 22.706], [2.201, 7.088, 18.764], [3.954, 8.438, 20.889], [3.909, 9.904, 17.049], [3.948, 1.722, 22.276], [2.186, 3.262, 17.447], [3.95, 3.186, 20.881], [7.459, 7.356, 16.916], [7.452, 6.971, 22.284], [0.456, 8.442, 20.887], [0.457, 5.719, 20.695], [7.445, 3.192, 20.887], [0.465, 0.632, 18.584], [0.456, 6.975, 22.278], [2.204, 9.559, 21.18], [3.957, 5.715, 20.698], [5.742, 8.571, 17.216], [5.741, 4.585, 18.849], [3.997, 7.346, 16.939], [7.448, 1.725, 22.278], [9.208, 8.121, 22.709], [5.728, 7.092, 18.739], [0.478, 2.01, 17.044], [6.119, 1.182, 13.395], [4.65, 6.379, 14.692], [8.138, 5.475, 14.802], [4.131, 0.14, 14.749], [9.297, 4.54, 19.106], [5.614, 8.801, 15.192], [7.866, 4.696, 17.094], [7.649, 9.728, 14.282]]}, "structure_after_r2SCAN": {"cell_angstrom": [10.5, 10.5, 28.0], "elements": "Si Si O O O Si O Si Si O O Si O O Si O O O O O O Si O O Si Si Si Si O O O Si O O O O Si O Si O O O O O Si O O O Si O O Si O Si O O Si O O O Si O Si O O O O O Si O Si O O O O Hf O Hf O Hf O O Hf O Hf Hf O O Hf O O O Hf O Hf O Hf O O O Hf O Hf O Hf Hf O Hf O O O O O O O O O O O O Hf O O O O Hf Hf O O Hf O O O Hf Hf Hf O Hf O O Hf O O O O Sr Sr Sr O O O Sr", "tags": "01101100010001111011011010111101100111011111110010010011101000001100010021211111222212222112121221111122111221211121212122121212122221222111221111111111", "positions_angstrom": [[5.265, 9.789, 6.346], [7.55, 5.776, 9.411], [4.476, 4.593, 16.6], [4.364, 3.748, 6.751], [8.647, 5.29, 10.503], [1.79, 6.032, 12.302], [2.082, 4.79, 7.402], [4.171, 7.804, 8.36], [0.012, 1.104, 7.073], [3.537, 9.868, 12.049], [4.382, 6.175, 8.079], [0.307, 8.926, 6.082], [2.952, 1.602, 7.556], [1.243, 0.696, 11.723], [8.831, 9.261, 11.028], [7.984, 3.468, 12.964], [7.165, 6.487, 12.904], [5.263, 8.869, 7.724], [10.175, 3.418, 11.573], [9.873, 9.368, 12.32], [6.665, 4.502, 8.872], [3.759, 8.325, 11.466], [1.775, 2.921, 9.314], [0.81, 10.486, 6.185], [10.192, 0.444, 11.912], [8.231, 9.89, 6.319], [1.274, 7.622, 14.861], [6.625, 7.413, 11.776], [2.877, 4.797, 12.472], [1.148, 6.382, 13.742], [0.596, 0.721, 8.571], [6.574, 2.725, 12.65], [10.151, 3.643, 14.416], [3.448, 6.298, 5.71], [4.139, 8.991, 5.42], [9.139, 0.346, 10.643], [2.822, 0.715, 11.477], [6.583, 2.705, 10.979], [2.056, 1.378, 8.889], [2.523, 7.39, 11.826], [9.34, 8.246, 9.9], [2.727, 8.347, 14.792], [6.583, 6.791, 10.243], [5.225, 3.702, 12.925], [10.129, 4.662, 10.512], [3.385, 2.114, 12.048], [1.498, 8.148, 5.291], [10.365, 4.466, 8.878], [9.546, 3.051, 13.082], [6.758, 9.815, 5.66], [2.825, 8.132, 7.501], [5.802, 3.44, 9.781], [8.307, 6.558, 8.171], [2.994, 7.885, 5.894], [3.97, 8.248, 9.879], [2.995, 0.574, 9.891], [3.933, 3.672, 11.946], [8.932, 0.849, 6.71], [7.376, 8.882, 11.577], [9.318, 9.075, 5.392], [3.603, 5.219, 6.971], [0.397, 2.699, 6.963], [4.455, 2.186, 7.358], [5.073, 0.924, 6.521], [4.437, 4.081, 10.456], [0.724, 5.695, 11.136], [5.297, 2.321, 8.757], [10.45, 8.149, 7.5], [1.056, 3.74, 8.071], [5.076, 7.792, 12.205], [9.045, 8.014, 8.33], [8.076, 9.159, 7.752], [3.086, 5.539, 22.268], [4.819, 2.021, 16.494], [10.082, 5.539, 22.264], [10.028, 8.448, 17.053], [10.33, 8.367, 14.893], [4.806, 5.826, 18.17], [1.322, 9.58, 16.839], [8.303, 0.67, 18.186], [10.075, 2.73, 22.324], [3.081, 0.288, 22.274], [1.333, 1.58, 21.902], [1.337, 0.327, 20.318], [10.158, 3.144, 16.85], [10.088, 9.418, 20.804], [10.087, 0.29, 22.276], [1.332, 3.053, 20.516], [4.834, 6.829, 21.9], [6.659, 4.396, 15.138], [8.408, 9.747, 16.729], [6.583, 7.979, 22.327], [8.316, 5.843, 18.214], [6.579, 0.288, 22.26], [3.099, 8.442, 17.03], [8.342, 0.322, 20.318], [3.085, 4.166, 20.797], [10.08, 1.722, 18.314], [3.051, 4.402, 18.695], [3.114, 1.712, 18.491], [6.622, 3.281, 16.706], [6.565, 9.707, 18.589], [10.079, 4.164, 20.798], [8.32, 5.575, 20.318], [1.309, 5.72, 18.199], [4.878, 0.653, 18.213], [1.379, 4.388, 16.683], [6.577, 4.168, 20.801], [3.086, 2.731, 22.325], [10.122, 6.939, 18.401], [3.084, 7.981, 22.326], [9.665, 1.4, 13.086], [3.088, 9.683, 18.676], [8.311, 1.985, 16.435], [8.338, 8.299, 20.515], [6.592, 1.735, 18.368], [6.579, 5.537, 22.279], [10.064, 9.713, 18.682], [4.822, 0.32, 20.313], [1.299, 7.039, 16.418], [6.584, 9.41, 20.797], [6.576, 2.729, 22.325], [3.012, 6.939, 18.378], [4.835, 8.295, 20.507], [4.69, 9.775, 16.724], [4.829, 1.579, 21.894], [3.064, 3.14, 17.07], [4.831, 3.043, 20.5], [8.31, 7.218, 16.606], [8.333, 6.828, 21.902], [1.337, 8.299, 20.505], [1.338, 5.576, 20.313], [8.326, 3.049, 20.506], [1.341, 0.565, 18.197], [1.337, 6.832, 21.896], [3.085, 9.417, 20.799], [4.838, 5.572, 20.316], [6.562, 8.445, 16.9], [6.545, 4.436, 18.466], [4.823, 7.24, 16.602], [8.329, 1.582, 21.896], [10.089, 7.979, 22.328], [6.559, 6.941, 18.393], [1.428, 1.889, 16.567], [6.446, 1.307, 13.344], [5.09, 5.958, 14.499], [8.661, 5.717, 14.615], [4.732, -0.117, 14.433], [10.186, 4.368, 18.658], [6.465, 8.835, 14.927], [8.618, 4.523, 16.754], [8.301, 10.21, 14.418]]}, "run_times": ["melt and quench of 2 cells with the learned potential PET-MAD, 64 runs (152 atoms): 2,214 to 6,472 s each on 4 vCPUs (AMD EPYC, Intel Xeon).", "r²SCAN relaxation, 128 runs (152 atoms): 79 to 532 s each on 16 vCPUs (AMD EPYC, Intel Xeon).", "HSE06 single point, 4 runs (152 atoms): 392 to 471 s each on 16 vCPUs (AMD EPYC)."]}